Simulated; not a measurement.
{"formula": "Fe3S", "space_group": "I-4", "property": "relaxed structure and formation energy", "method": {"name": "r²SCAN", "program": "dft", "known_error": "On magnetic metals in our tests, it missed measured formation enthalpies by 0.08 eV per atom and volumes by 2% on average. Its competing phases and elements may have used any of our builds. Put on one zero, their energies agreed within 0.13 meV per atom in nine of ten, but about one magnetic run in fifty ended in another state."}, "notes": ["A learned potential took the relaxation's first steps, and DFT finished it. No distortion of lower symmetry was looked for, except any that an order of spins or orbitals brings, so the crystal may be unstable against one.", "The hull is built from a list of measured and predicted phases of these elements, in the same method. Most of those were relaxed by a learned potential and then loosely by DFT, which in a few left the potential's cell as it was.", "In our tests the cohesive energies of 22 transition metals missed by 0.4 eV per atom on average, and a compound carries its elements' errors in proportion.", "The states at the Fermi level are averaged over about 0.1 eV.", "A label such as Fe1 counts that element's sites, in the structure's order.", "r²SCAN can give a metal moments that are too large, or that the real one lacks, and can choose the wrong order.", "r²SCAN puts the magnetic metals Cr, Fe and Co too low in energy beside many of their compounds, so this crystal's energy above the hull may be too high."], "structure": {"cell": {"a": 9.036, "c": 4.81}, "sites": [["Fe", "8g", 0.0397, 0.1549, 0.2189], ["Fe", "8g", 0.082, 0.6025, 0.027], ["Fe", "8g", 0.1653, 0.7187, 0.4952], ["S", "8g", 0.0515, 0.2039, 0.7376]], "relaxed_in": "r²SCAN", "before_relaxation": {"source": "a calculated one from the Materials Cloud three-dimensional crystals database, as copied in the data set Massive Atomic Diversity", "space_group": "I-4", "cell": {"a": 8.94, "c": 4.275}, "sites": [["Fe", "8g", 0.0283, 0.1383, 0.2402], ["Fe", "8g", 0.0807, 0.6055, 0.0202], ["Fe", "8g", 0.1726, 0.7194, 0.5015], ["S", "8g", 0.0422, 0.2106, 0.7448]]}}, "values": {"formation_energy_eV_per_atom": -0.084, "energy_above_hull_meV_per_atom": 191, "cohesive_energy_eV_per_atom": 4.32, "band_gap_eV": 0.0, "states_at_fermi_level_per_eV_per_atom": 0.35, "unenhanced_sommerfeld_coefficient_mJ_per_K2_per_mol_of_atoms": 0.81, "density_g_per_cm3": 6.75, "volume_Å3_per_atom": 12.27, "magnetic_order": "ferromagnetic", "kind_of_order_is_decided_in_this_method": true, "net_moment_μB_per_formula_unit": 8.42, "dimensions_of_bonding": 3, "is_polar": false, "nearest_neighbours_Å": {"Fe–S": 2.31}, "neighbours": {"Fe1": "4 S at 2.36 to 2.54 Å and 8 Fe at 2.51 to 2.93 Å", "Fe2": "2 S at 2.36 and 2.54 Å and 10 Fe at 2.37 to 2.87 Å", "Fe3": "3 S (1 at 2.31 and 2 at 2.38 Å) and 10 Fe at 2.51 to 2.91 Å", "S": "9 Fe at 2.31 to 2.54 Å"}, "lowest_mixture_of_other_formulas": [{"formula": "FeS", "space_group": "P4/nmm", "share_of_atoms": 0.5, "formation_energy_eV_per_atom": -0.55, "structure_is_from": "the Materials Project"}, {"formula": "Fe", "share_of_atoms": 0.5}], "energy_above_that_mixture_meV_per_atom": 191}, "measured": ["Measured: density 7.05 g/cm³ (298 K).", "Measured: density 7.033 g/cm³ (Cr3P type, 298 K)."], "notes_on_the_results": {"notes": ["Through its 4 S, Fe1 shares edges with 7 Fe, and corners with 18 Fe (Fe–S–Fe 65 to 159°). Through its 2 S, Fe2 shares an edge with 1 Fe, and corners with 14 Fe (Fe–S–Fe 65 to 140°). Through its 3 S, Fe3 shares edges with 3 Fe, and corners with 18 Fe (Fe–S–Fe 65 to 141°).", "The formation energy is relative to ferromagnetic bcc Fe and orthorhombic S₈.", "Another structure of this formula, one from the Materials Project in space group Pnma, lies 23 meV per atom below the crystal. That structure has a formation energy of −0.106 eV per atom and 12.2 Å³ per atom, and is listed with 16 atoms in its primitive cell. On its own mesh of k-points, that structure's gap is zero in r²SCAN (a full calculation may find another magnetic order, and a gap that differs by about 1 eV). The Materials Project or the COD lists a sample in that space group."]}, "run_times": {"relaxation_and_ground_state": ["r²SCAN single point, 2 runs (16 atoms): 21 s (48 k-points, spin-polarised) and 23 s (256 k-points, light settings) on 4 vCPUs (AMD EPYC).", "r²SCAN single point, 25 runs (spin-polarised): from 13 s (16 atoms, 256 k-points, light settings) to 82 s (32 atoms, 180 k-points, light settings) on 16 vCPUs (AMD EPYC), summing to 12 min.", "r²SCAN relaxation, 4 runs (spin-polarised): from 25 s (16 atoms, 180 k-points, 4 steps) to 1.9 min (32 atoms, 90 k-points, 9 steps) on 16 vCPUs (AMD EPYC), summing to 5.0 min.", "r²SCAN single point (16 atoms, 256 k-points, spin-polarised, light settings): 61 s on 16 vCPUs (AMD EPYC).", "r²SCAN single point (32 atoms, 24 k-points, spin-polarised): 36 s on 4 vCPUs (Intel Xeon).", "r²SCAN relaxation (32 atoms, 90 k-points, spin-polarised, 10 steps): 4.0 min on 4 vCPUs (AMD EPYC 9R45).", "r²SCAN single point with band energies (16 atoms, 500 k-points, bands at 193 k-points, spin-polarised): 72 s on 16 vCPUs (AMD EPYC).", "Together these used 5.6 vCPU-hours."]}}